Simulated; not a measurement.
{"formula": "TiNb3", "space_group": "Fm-3m", "property": "optical response and colour of a metal", "method": {"name": "r²SCAN", "program": "dft", "known_error": "In our tests on 21 metals, its reflectance near 633 nm missed the measured one by 4 percentage points in the median, but by 19 to 28 in copper, TiN and AuAl₂, and in an earlier test by 38 in VN."}, "notes": ["The spectrum is that of independent particles, without local fields or spin–orbit coupling. The free electrons' damping isn't calculated, but taken as 0.1 eV. The transitions between bands are smeared by 0.1 eV, and their lifetimes, which would smooth peaks and dips, are left out.", "A reflectance is a flat surface's at normal incidence, and the colour is that of its mirror reflection in daylight. They and ε are means over polarisations. The film is free-standing and has that mean ε, and the sunlight is AM1.5G. The sphere is far smaller than the wavelength, and a value for a range is a mean over photon energy.", "These are the figures of the magnetic order that is given, and can change much with that order. The plasma energy and colour can be far off if the moments are false.", "The lowest plasmon is taken as the first energy at which ε₁ rises through zero with an ε₂ under 2, or under 5 if that zero is sharp. The strongest peak of energy loss can lie far higher. Over 8 eV ε₁ often grazes zero, so the plasmon can be many eV wide, and another zero could have counted. Its energy hasn't been tested against measurement.", "The remaining notes are on the crystal's structure and ground state.", "r²SCAN can give a metal moments that are too large, or that the real one lacks, and can choose the wrong order."], "structure": {"cell": {"a": 6.584}, "sites": [["Ti", "4a", 0, 0, 0], ["Nb", "4b", 0.5, 0.5, 0.5], ["Nb", "8c", 0.25, 0.25, 0.25]], "relaxed_in": "r²SCAN", "starting_structure": "a calculated one from the Open Quantum Materials Database"}, "values": {"unscreened_plasma_energy_of_free_electrons_eV": 7.24, "lowest_plasmon_eV": 10.33, "interband_onset_eV": null, "reflectance_percent": {"450 nm": 53, "550 nm": 51, "633 nm": 56, "650 nm": 57}, "permittivity_at_633_nm": {"ε1": -4.0, "ε2": 16}, "interband_ε2": {"0.5 eV": 79, "0.75 eV": 32, "1 eV": 21, "1.25 eV": 21, "1.5 eV": 18, "2 eV": 16, "3 eV": 18, "5 eV": 13}, "plasmonic_quality_−ε1/ε2_at_633_nm": 0.25, "colour_CIELAB": {"L*": 77, "a*": 3, "b*": 0, "C*": 3}, "sunlight_absorbed_by_an_opaque_piece_percent": 33, "daylight_through_a_10_nm_film_percent": 26, "absorption_of_a_small_sphere_in_water_um2_per_um3": {"400 to 700 nm": 14, "700 to 1350 nm": 4.5}, "mean_interband_ε2_from_800_to_2500_nm": 30}, "ground_state": {"method": "r²SCAN", "program": "dft", "energy_above_hull_meV_per_atom": 43, "magnetic_order": "ferromagnetic"}, "notes_on_the_results": {"notes": ["The mean ε₁ first rises through zero at 2.24 eV, but with an ε₂ of 17 that is too damped to count as a plasmon. The lowest zero that is sharp, or has little loss, is the plasmon at 10.33 eV.", "Up to 8 eV, the mean ε₂ of the transitions between bands has local peaks of 19 at 2.8 eV, 24 at 4.5 eV and 5.3 at 7.6 eV. It is already over 1 at 0.3 eV, the lowest energy that is looked at, so no onset is given. A clear window, in which it stays under 1 just above the plasmon, is looked for only where the plasmon lies under 5 eV.", "Between 0.5 and 5 eV, a small sphere of it in water absorbs with its most prominent peak at 3.56 eV, where its cross-section for each volume is 25 μm² per μm³ and ε is 0.31 + 14i. By 5 eV that cross-section has risen further, to 30. The sphere's plasmon needs ε₁ near −3.5 and a small ε₂."]}, "run_times": {"this_property": ["r²SCAN single point with independent-particle optics (4 atoms, 16×16×16 k-mesh, 70 bands, k·p interpolation between the k-points, spin-polarised): 61 s on 4 vCPUs (AMD EPYC)."]}}